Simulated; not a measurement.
{"formula": "CrVW2O8", "space_group": "Cmmm", "property": "magnetocrystalline anisotropy and orbital moments", "method": {"name": "r²SCAN with spin–orbit coupling, by second variation with a local stand-in for r²SCAN's exchange–correlation kernel in the spins' response", "program": "dft", "known_error": "On insulators with first-row d³ or high-spin d⁵ ions in our tests, it missed the measured anisotropy by up to 0.35 meV per magnetic atom."}, "notes": ["The finest k-mesh has 3,072 points, with 81 empty bands and a smearing of 0.1 eV.", "An element's sites are numbered as they come in the structure.", "The remaining notes are on the crystal's structure and ground state.", "The gap in r²SCAN+U may be too narrow, but a U on Mo or W can also open a gap in a crystal that is really a metal.", "The magnetic orders were compared without spin–orbit coupling, which is strong on W, and can change which is lowest.", "r²SCAN+U can choose the wrong magnetic order, or give one to a crystal that really has none."], "caution": "Some of these results are doubtful; see the notes after them.", "values": {"anisotropy_constant_MJ_per_m3": null}, "structure": {"cell": {"a": 6.386, "b": 6.486, "c": 6.259}, "sites": [["Cr", "2a", 0, 0, 0], ["V", "2d", 0, 0, 0.5], ["W", "4l", 0, 0.5, 0.2485], ["O", "4i", 0, 0.3052, 0], ["O", "4j", 0, 0.3051, 0.5], ["O", "8o", 0.2013, 0, 0.2466]], "relaxed_in": "r²SCAN+U (U = 1 eV on Cr, 1 eV on V and 3 eV on W)", "starting_structure": "a calculated one, made by putting other elements into a structure from the Materials Project or the Crystallography Open Database and relaxing it with the learned potential PET-OMat"}, "ground_state": {"method": "r²SCAN+U", "program": "dft", "energy_above_hull_meV_per_atom": 0, "magnetic_order": "ferromagnetic"}, "notes_on_the_results": {"notes": ["None of the figures below is given as a value, since r²SCAN loses the gap that the crystal has in its ground state.", "Spin–orbit coupling is added to the collinear state by second variation. In r²SCAN the spin moments within atomic spheres are Cr 2.49, V 1.57, W 0.47 μB. This calculation leaves out the U, so its moments and gap differ from the ground state's. The net spin moment gives μ₀M = 0.63 T. The magnetic atoms are taken to be those of Cr, V and W.", "The easiest direction comes out as b. Spins along a cost 1.20 meV per magnetic atom more, and along c, the hardest, 1.25. The barrier between the first two is K = 5.94 MJ/m³, to within about 0.29 from the k-points and their smearing.", "Orbital moments within atomic spheres, in second variation, with the spins along b and then along a, and positive where parallel to the atom's spin: Cr −0.037 and −0.017; V −0.039 and −0.001; W −0.118 and −0.160; O1 −0.008 and 0.010; O2 −0.007 and 0.010 μB.", "The remaining notes are on the crystal's structure and ground state.", "The gap depends on the magnetic order: on the k-points of the final runs in r²SCAN+U, an order with opposed spins at +9.7 meV per Cr or V or W atom has a gap about 0.3 eV wider than the given order's.", "A U works against bonds between atoms of Mo or W, and favours moments in their place: in our tests with r²SCAN, it removed the pairs of MoO₂'s measured structure, and took the real La₂Mo₂O₇ from 9 to 67 meV per atom above the hull. Here such atoms have moments and lie near enough to bond, so those moments, the structure and any gap may be false, and the crystal may seem more stable than it is."]}, "run_times": {"this_property": ["r²SCAN single point with force-theorem magnetic anisotropy (12 atoms, 108 k-points, spin-polarised): 53 s on 4 vCPUs (AMD EPYC).", "r²SCAN single point with force-theorem magnetic anisotropy, 2 runs (12 atoms, 384 k-points, spin-polarised): 39 s and 71 s (3,072-point k-mesh for the non-self-consistent bands) on 16 vCPUs (AMD EPYC).", "pymatgen, Ewald sums of magnetic dipoles: 1 s on 4 vCPUs (Intel Xeon).", "Together these used 33 vCPU-minutes."]}}